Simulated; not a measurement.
{"formula": "TiTe2", "space_group": "P-3m1", "property": "a calculation that gave no result", "of": {"calculation": "a core-hole calculation", "settings": {"element": "Ti", "functional": "hse06"}}, "method": {"name": "a core-hole calculation in HSE06, for the crystal as relaxed in r²SCAN+rVV10", "program": "dft"}, "caution": "The crystal's structure or ground state is in some doubt; see the notes after the results.", "structure": {"cell": {"a": 3.78, "c": 6.622}, "sites": [["Ti", "1a", 0, 0, 0], ["Te", "2d", "1/3", "2/3", 0.2565]], "relaxed_in": "r²SCAN+rVV10", "starting_structure": "a measured one from the Crystallography Open Database"}, "ground_state": {"method": "r²SCAN+rVV10", "program": "dft", "energy_above_hull_meV_per_atom": 0, "magnetic_order": "none"}, "notes_on_the_results": {"notes": ["The DFT code gave no binding energy, since with the hole the supercell's moments or occupations changed by more than it allows for a hole.", "The remaining notes are on the crystal's structure and ground state.", "Only estimates put some other structures of this formula higher, so one may still be lower. They rest on stored DFT results in the DFT code's r²SCAN, shifted by a fit to the scale of the DFT code's r²SCAN+rVV10. Only the shift depends on structures that a learned potential relaxed."]}, "run_times": {"this_calculation": ["HSE06 single point (3 atoms, 324 k-points): 22 s on 16 vCPUs (AMD EPYC).", "HSE06 ΔSCF core-level binding energy from a ground state and a spin-polarised core-hole run, with its final state rejected (36 atoms, 3×3×3 k-mesh): 71 min on 32 vCPUs (Intel Xeon).", "Together these used 38 vCPU-hours."]}}